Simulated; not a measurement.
{"formula": "NaAgAl2S4", "space_group": "I-42m", "property": "relaxed structure and formation energy", "method": {"name": "r²SCAN", "program": "dft", "known_error": "On compounds other than oxides and halides in our tests, it missed measured formation enthalpies by 0.06 eV per atom and volumes by 1.6% on average. Its competing phases and elements may have used any of our builds. Put on one zero, their energies agreed within 0.13 meV per atom in nine of ten, but about one magnetic run in fifty ended in another state."}, "notes": ["A learned potential took the relaxation's first steps, and DFT finished it. No distortion of lower symmetry was looked for, except any that an order of spins or orbitals brings, so the crystal may be unstable against one.", "The hull is built from a list of measured and predicted phases of these elements, in the same method. Most of those were relaxed by a learned potential and then loosely by DFT, which in a few left the potential's cell as it was.", "In our tests the cohesive energies of 22 transition metals missed by 0.4 eV per atom on average, and a compound carries its elements' errors in proportion.", "The formation energy is relative to bcc Na, fcc Ag, fcc Al and orthorhombic S₈.", "Our list of phases has no other structure of this formula, so none was compared.", "r²SCAN puts Cu's and Ag's filled d levels too high, so such a compound's gap is typically 0.6 to 1.1 eV too narrow, and can close."], "structure": {"cell": {"a": 5.258, "c": 12.646}, "sites": [["Na", "2a", 0, 0, 0], ["Ag", "2b", 0, 0, 0.5], ["Al", "4d", 0, 0.5, 0.25], ["S", "8i", 0.2436, 0.2436, 0.3536]], "relaxed_in": "r²SCAN", "before_relaxation": {"source": "a calculated one from the Alexandria database", "space_group": "I-42m", "cell": {"a": 5.288, "c": 12.752}, "sites": [["Na", "2a", 0, 0, 0], ["Ag", "2b", 0, 0, 0.5], ["Al", "4d", 0, 0.5, 0.25], ["S", "8i", 0.2436, 0.2436, 0.3535]]}}, "values": {"formation_energy_eV_per_atom": -1.114, "energy_above_hull_meV_per_atom": 53, "cohesive_energy_eV_per_atom": 3.98, "band_gap_eV": 2.63, "gap_is_direct": false, "least_direct_gap_eV": 2.72, "density_g_per_cm3": 2.97, "volume_Å3_per_atom": 21.85, "magnetic_order": "none", "dimensions_of_bonding": 3, "is_polar": false, "nearest_neighbours_Å": {"Al–S": 2.27, "Ag–S": 2.59, "Na–S": 2.66}, "neighbours": {"Na": "4 S at 2.66 Å [NaS₄ tetrahedron, angles 92 to 119°]", "Ag": "4 S at 2.59 Å [AgS₄, with angles of 89 and 121°]", "Al": "4 S at 2.27 Å [AlS₄ tetrahedron]", "S": "2 Al at 2.27 Å (110° apart), 1 Ag at 2.59 Å and 1 Na at 2.66 Å"}, "shortest_distances_of_other_pairs_Å": {"Na–Ag": 3.72, "Al–Al": 3.72}, "lowest_mixture_of_other_formulas": [{"formula": "AgAlS2", "space_group": "I-42d", "share_of_atoms": 0.5, "formation_energy_eV_per_atom": -0.913, "structure_is_from": "the Materials Project"}, {"formula": "NaAlS2", "space_group": "I-42d", "share_of_atoms": 0.5, "formation_energy_eV_per_atom": -1.421, "structure_is_from": "OQMD"}], "energy_above_that_mixture_meV_per_atom": 53}, "notes_on_the_results": {"notes": ["Through its 4 S, Na shares corners with 4 Ag and 8 Al. Through its 4 S, Ag shares corners with 4 Na and 8 Al. Through its 4 S, Al shares corners with 4 Na, 4 Ag and 4 Al (Al–S–Al 110°).", "No moments survive from a start with parallel spins.", "The band gap is indirect, from the zone-boundary point k = (0.5, 0.5, 0) to Γ. The least direct gap lies at Γ. Here k is in the reciprocal axes of the conventional cell."]}, "run_times": {"relaxation_and_ground_state": ["The learned potential PET-MAD, first guess at the structure, which DFT may not use (8 atoms): 8 s on 4 vCPUs (AMD EPYC).", "r²SCAN single point, 2 runs (8 atoms): 13 s (75 k-points, spin-polarised) and 16 s (200 k-points) on 4 vCPUs (Intel Xeon).", "r²SCAN relaxation (8 atoms, 75 k-points, 4 steps): 10 s on 4 vCPUs (Intel Xeon).", "r²SCAN single point with band energies, 2 runs (8 atoms, 75 k-points): 14 s (bands at 14 k-points) and 17 s (bands at 39 k-points) on 4 vCPUs (Intel Xeon).", "Together these used 5.2 vCPU-minutes."]}}